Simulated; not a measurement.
{"formula": "Ag2CdGeS4", "space_group": "Pna2_1", "property": "band gap", "method": {"name": "HSE06, without phonons or spin–orbit coupling, but for the values that name the coupling", "program": "dft", "known_error": "In our tests on 80 compounds of Cu or Ag, HSE06 missed the measured gap by 0.35 eV on average, and was usually too narrow."}, "structure": {"cell": {"a": 13.821, "b": 8.041, "c": 6.639}, "sites": [["Ag", "4a", 0.0758, 0.2413, 0], ["Ag", "4a", 0.1604, 0.9995, 0.482], ["Cd", "4a", 0.1583, 0.4877, 0.4908], ["Ge", "4a", 0.0902, 0.7424, 0.9971], ["S", "4a", 0.0606, 0.2417, 0.615], ["S", "4a", 0.092, 0.7455, 0.6621], ["S", "4a", 0.164, 0.5132, 0.1074], ["S", "4a", 0.1648, 0.973, 0.1041]], "relaxed_in": "r²SCAN", "starting_structure": "a calculated one from the Materials Project"}, "values": {"band_gap_eV": 2.01, "gap_type": "direct", "valence_top_at": "Γ", "conduction_bottom_at": "Γ", "least_direct_gap_eV": 2.01, "band_gap_with_spin_orbit_eV": 1.99}, "measured": ["The measured optical gap is 2.32 eV, at an unstated temperature, by diffuse reflectance spectroscopy, taken here to be of the form with space group Pna2_1 (from a paper on the web site osti.gov).", "A measured optical gap includes the effect of vibrations, which usually narrow it, by as much as 1 eV in the widest gaps. The exciton's binding lowers it too, and only some calculations include that. It can lie above a calculated one where the gap is indirect or forbidden, or where it is read from a Tauc plot, which depends on the kind of transition that is assumed.", "Measured: band gap 2.32 eV (UV/vis/NIR diffuse reflectance).", "Measured: band gap 2.32 eV (orthorhombic, Pna2_1)."], "ground_state": {"method": "r²SCAN", "program": "dft", "energy_above_hull_meV_per_atom": 0, "band_gap_eV": 1.32, "magnetic_order": "none"}, "notes_on_the_results": {"notes": ["The gap with spin–orbit coupling is HSE06's, less the 0.02 eV that the coupling takes from the gap in r²SCAN on this structure."]}, "run_times": {"this_property": ["HSE06 single point (32 atoms, 16 k-points): 48 s on 32 vCPUs (AMD EPYC).", "r²SCAN+SOC single point with band energies (32 atoms, 18 k-points, with a search for the band edges over many further k-points): 5.2 min on 16 vCPUs (AMD EPYC).", "Together these used 1.8 vCPU-hours.", "Of these, the runs added for a study of the band edges with spin–orbit coupling (methods run: r²SCAN+SOC) used 83 vCPU-minutes.", "A calculation may also rest on runs that weren't added for it."]}}